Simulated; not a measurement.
{"formula": "In2VBr5", "space_group": "Fmm2", "property": "Bader charges", "method": {"name": "r²SCAN+U+rVV10 (U = 1 eV on V), with Bader's analysis of the density", "program": "our DFT code", "known_error": "In our tests on over 100 crystals, our DFT code's and VASP's mean charges of an element differed by 0.01 e in the median, and by about 0.3 e at most, in perchlorates, where our DFT code's match a calculation with all the electrons."}, "notes": ["Sites are numbered by element in the order of the structure's list, and are given only where an element's atoms differ by 0.05 e or more.", "A Bader charge is not an oxidation state: in a salt it's usually smaller, and in an alloy it also counts how the atoms share the space.", "Our own script averages the atoms' charges, and gives any maximum of the density on a bond between two like atoms of a non-metal or metalloid to those atoms.", "The remaining notes are on the crystal's structure and ground state.", "In our tests on five chlorides and bromides, the gap in r²SCAN with a U was up to 1.5 eV too narrow.", "r²SCAN+U+rVV10 can choose the wrong magnetic order, or give one to a crystal that really has none."], "caution": "The crystal's structure or ground state is in some doubt; see the notes after the results.", "structure": {"cell": {"a": 10.308, "b": 10.934, "c": 9.82}, "sites": [["In", "8b", 0.25, 0.25, 0], ["V", "4a", 0, 0, 0.2322], ["Br", "4a", 0, 0, 0.4709], ["Br", "8c", 0, 0.2338, 0.2025], ["Br", "8d", 0.229, 0, 0.1674]], "relaxed_in": "r²SCAN+U+rVV10 (U = 1 eV on V)", "starting_structure": "a calculated one from the Alexandria database"}, "values": {"mean_charges_e": {"In": 0.75, "V": 1.58, "Br": -0.62}, "charges_of_unlike_sites_e": {"Br1": -0.54, "Br2": -0.67, "Br3": -0.61}, "mean_basin_volumes_Å3": {"In": 33.8, "V": 11.3, "Br": 36.5}}, "ground_state": {"method": "r²SCAN+U+rVV10", "program": "our DFT code", "energy_above_hull_meV_per_atom": 180, "magnetic_order": "antiferromagnetic"}, "notes_on_the_results": {"notes": ["The basins leave out 5% of the cell, where the density is under 0.001 electrons per bohr³.", "The remaining notes are on the crystal's structure and ground state.", "The crystal's relaxation moved far from the starting structure."]}, "run_times": {"this_property": ["Our DFT code, r²SCAN+U+rVV10 single point with Bader charges (16 atoms, 72 k-points, spin-polarised): 51 s on 16 vCPUs (Intel Xeon)."]}}